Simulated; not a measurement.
{"fragment": "CH3CH2CH2C", "formula": "C4H7", "face": "C49-TiSi₂(021)", "about": "Part of a network of reactions for the thermal atomic layer deposition of TiSi2 on itself. The slab was cut from the crystal at rev-vdW-DF2's lattice (a = 3.537, b = 13.585, c = 3.572 Å), and is 8.6 Å thick, with its lowest 56% of atoms held and Si outermost. In rev-vdW-DF2 it had the lowest surface energy, by only 0.1%, of 34 endings of 9 low-index faces that aren't polar, each in its smallest cell, at chemical potentials midway between those of the film's equilibria with its two neighbouring solids. In rev-vdW-DF2's tests of this slab with Cl, CO and an adatom, a finer k-mesh than the energies' moved an energy of adsorption by up to 0.010 eV (0.7%), a wider cell (where the site was the same) by 0.01 eV (0.8%), and more held layers by 0.04 eV (3.3%), where the percentages are of those energies' mean size. By rev-vdW-DF2's static energies this ending would take up more Si even at the film's Si-poor limit, so a lone fragment here binds to a face that would probably be partly covered. The solid TiSi2 of a cycle's reactions is the usual form, against which this one's static energy is -0.015 eV an atom in rev-vdW-DF2. The film is taken to be this form of the crystal, though it may grow in another, or be amorphous.", "method": "Plane-wave PAW DFT. rev-vdW-DF2 made the structures and vibrations, from starts that learned potentials proposed, and r²SCAN+rVV10, optB88-vdW and RPBE are single points on those structures. optB88-vdW is close kin to rev-vdW-DF2, so their agreement shows little, and RPBE has no dispersion, so it binds large fragments too weakly. A star marks what is adsorbed. Each fragment is alone in its cell on a clean face, where a film that grows is crowded and rough. Energies are electronic, with no zero-point energy unless they say so. The slab is Ti30Si60, with its lowest 50 atoms held, in a cell of 1.36 nm² by 27.5 Å, with a dipole correction. Its k-mesh is 2×2 shifted for structures and 3×3 for energies, which are extrapolated from a Gaussian smearing of 0.2 eV. Each energy had a search for lower electronic states. rev-vdW-DF2's also tested for a magnet, and the other methods have spin only where it found one. Free molecules and solids were relaxed in rev-vdW-DF2 too, in cells and meshes of their own, and each method has one cutoff for them and the slab. Atoms count as bonded within 1.22 times the sum of their covalent radii plus 0.1 Å, and hollows of different stacking aren't told apart. Wavenumbers are with the slab held still, so by the reduced mass the stretch of a bond to one of its atoms is too low, by up to about half where that atom is much the lighter.", "search": "The learned potential PET-MAD relaxed 112 starts, which were made by docking it at random sites. It then tried 64 changes to the lowest. Another learned potential relaxed 144 more starts. DFT relaxed 4 of the proposed structures.", "known_errors": ["Against 9 binding energies of H, O and small molecules on Ru, Rh and Ir, derived from measurements, the mean absolute error was 0.33 eV (29% of the mean size) in rev-vdW-DF2, 0.49 (43%) in r²SCAN+rVV10, 0.33 (29%) in optB88-vdW and 0.29 (25%) in RPBE. In rev-vdW-DF2, all of them were too strong. RPBE's error is mostly that of NH₃ and two alkanes, which it binds too weakly or not at all. In rev-vdW-DF2, 7 differences between them of over 0.2 eV (0.61 on average) were 25% off, and 100% had the right sign. So rev-vdW-DF2 missed our pass mark (0.2 eV and 25%, with differences under 50% off and 85% right in sign). Trends between faces are barely tested. No measured case had a halogen, a precursor or a large ligand, or was on Mo or a compound.", "A random 75 early fragments were searched again, about three times as hard and from another seed. In rev-vdW-DF2 that found a state over 0.1 eV lower (3% of a mean formation energy) in 6 of them, by at most 0.8 eV. The larger ones among them had had about 50 to 65 starts on PET-MAD, where later ones have 112."], "first_starts_that_became_something_else_on_PET-MAD": {"CH3CH2CHC* + H*": 3, "CH3CH2CHCH*": 2, "CH3CH2CCH* + H*": 1}, "formation_energy_eV": {"reaction": "4 CH4(g) → CH3CH2CH2C* + 4.5 H2(g)", "rev-vdW-DF2": 2.5, "r²SCAN+rVV10": 2.78, "optB88-vdW": 2.48, "RPBE": 3.65, "range": "1.17 eV, 41% of their mean size (0.30 eV without RPBE)", "signs": "agree"}, "in_rev-vdW-DF2": {"bonded": "C to 2 Si and 2 Ti", "bonds_to_the_slab_Å": {"C1–Si(s)": [1.85, 1.89], "C1–Ti(s)": [2.41, 2.54]}, "own_bonds_Å": {"C1–C2": 1.56, "C2–C5": 1.53, "C5–C8": 1.53}, "bader_charge_e": -1.72, "bader_charges_e": {"C1": -1.79, "C2": 0.05, "C5": 0.05, "C8": 0.03}, "work_function_eV": {"clean": 4.95, "with_it": 4.63}, "d_band_centre_of_the_bonded_atoms_when_clean_eV": 1.01, "largest_move_of_a_slab_atom_Å": 0.11, "wavenumbers_cm-1": "24 34 84 137 195 223 242 348 516 672 733 858 867 945 1029 1074 1083 1213 1249 1275 1316 1365 1419 1435 1448 1453 2878 2903 2918 2940 2942 3001 3013", "poses_and_their_eV_above_it_on_the_structures_mesh": [["C to 2 Si and 2 Ti", 0.0], ["C to 2 Si and 2 Ti", 0.04]], "structure_Å": "C1 0.00 0.00 0.44; C2 0.15 0.04 1.99; H3 1.22 0.09 2.25; H4 -0.22 -0.90 2.43; C5 -0.58 1.21 2.65; H6 -1.65 1.18 2.36; H7 -0.19 2.16 2.23; C8 -0.45 1.21 4.17; H9 -0.87 0.29 4.60; H10 -0.98 2.07 4.61; H11 0.61 1.27 4.47; Ti(s) 1.10 -1.30 -1.26; Ti(s) -1.58 1.02 -1.26; Si(s) 1.01 1.32 -0.38; Si(s) -1.27 -1.33 0.03"}, "run_times": ["a search for a fragment's poses with the learned potential PET-MAD (101 atoms): 483 s on 16 vCPUs (AMD EPYC).", "relaxations with a learned potential, and not DFT (101 atoms): 29 s on one shared H100.", "rev-vdW-DF2 relaxation of a slab, 5 runs (90 to 101 atoms): 52 to 824 s each on 16 vCPUs (AMD EPYC, Intel Xeon).", "rev-vdW-DF2 single point on a slab, with a search for lower electronic states, 3 runs (90 to 101 atoms): 22 to 345 s each on 16 vCPUs (AMD EPYC).", "r²SCAN+rVV10 single point on a slab, with a search for lower electronic states, 2 runs (90 to 101 atoms): 124 to 203 s each on 16 vCPUs (AMD EPYC).", "optB88-vdW single point on a slab, with a search for lower electronic states, 2 runs (90 to 101 atoms): 66 to 68 s each on 16 vCPUs (AMD EPYC, Intel Xeon).", "RPBE single point on a slab, with a search for lower electronic states, 2 runs (90 to 101 atoms): 38 to 104 s each on 16 vCPUs (AMD EPYC).", "rev-vdW-DF2 force constants of an adsorbate by finite differences in the DFT code, 2 runs (101 atoms): 1,008 to 1,519 s each on 16 vCPUs (AMD EPYC, Intel Xeon)."]}